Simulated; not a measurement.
{"formula": "Na3CeMn2Se6", "space_group": "C2/m", "property": "orbital make-up of the electronic states", "method": {"name": "r²SCAN, with Löwdin's projections of the states", "program": "our DFT code", "known_error": "In our tests on 61 crystals, our DFT code and VASP agreed within 0.05 eV on a centre and 1 point on a share nine times in ten, but another choice of orbitals often changes a share by 10 to 60% of itself, and typically moves a centre by 0.1 eV, or by 0.3 for an early metal's d and 0.7 for a metal's p."}, "notes": ["Our DFT code projects the states on free atoms' orbitals, made orthogonal by Löwdin's method, and our own script averages over energy, so counts and shares are approximate.", "A shell's centre is the mean energy of the middle 80% of its filled states, over all its element's atoms, and its marks are the means around their 10% and 90% points. Its count includes its share of the bonds, so a formally empty shell has one too.", "Energies are from the Fermi level, and states are counted down to −12 eV, or −17 for Ce 5d and Se 4p. A shell may have gaps between its marks, so its centre is a mean and needn't be a level. Weight in a distant band can pull a mark far out, and the centre too.", "Densities of states are of both spins, and are converged to about 5%, except beside narrow peaks and in dips. Those at the Fermi level are averaged over about 0.1 eV, so beside a steep edge they take in its tail.", "The rest of the states lies in shells that aren't named, such as most elements' outer s, or in no orbital, as between the atoms. Most metals' empty p shells aren't projected on, so their neighbours' counts and shares take in part of that weight.", "The d shell of Ce is wide enough to take in part of the neighbours' states, so its weight in the filled states and at the Fermi level can be too high.", "These states are calculated without spin–orbit coupling, which would split Ce 4f and Se 4p.", "The remaining notes are on the crystal's structure and ground state.", "r²SCAN leaves the 4f electron of trivalent Ce at the Fermi level, which can make an insulator a metal. A partly filled 4f shell has several states in r²SCAN, and a calculation can end in one that is up to 0.1 eV per atom above the lowest.", "Without a U, r²SCAN can turn an insulating sulfide or selenide with moments into a metal, as r²SCAN did GaV₄S₈ in our tests, though most such metals had no gap in HSE06 either.", "r²SCAN can give a metal moments that are too large, or that the real one lacks, and can choose the wrong order."], "caution": "The crystal's structure or ground state is in some doubt; see the notes after the results.", "structure": {"cell": {"a": 6.824, "b": 11.839, "c": 7.322, "beta": 108.19}, "sites": [["Na", "2a", 0, 0, 0], ["Na", "4g", 0, 0.3375, 0], ["Ce", "2d", 0, 0.5, 0.5], ["Mn", "4h", 0, 0.1671, 0.5], ["Se", "4i", 0.2209, 0, 0.7195], ["Se", "8j", 0.2497, 0.1763, 0.2804]], "relaxed_in": "r²SCAN", "starting_structure": "a calculated one from the Alexandria database"}, "values": {"filled_shells": {"Ce 5d": {"electrons_per_atom": 2.1, "centre_eV": null, "lower_mark_eV": null, "upper_mark_eV": -1.7}, "Ce 4f": {"electrons_per_atom": 1.1, "centre_eV": -1.13, "lower_mark_eV": -2.3, "upper_mark_eV": -0.3}, "Mn 3d": {"electrons_per_atom": 5.3, "centre_eV": -3.25, "lower_mark_eV": -4.1, "upper_mark_eV": -1.5}, "Se 4p": {"electrons_per_atom": 4.9, "centre_eV": -2.45, "lower_mark_eV": -4.1, "upper_mark_eV": -1.0}}, "states_at_the_fermi_level_per_eV_per_atom": 0.34, "mean_states_per_eV_per_atom_in_ranges_from_the_fermi_level": {"−1.5 to 0 eV": 0.46, "−0.3 to 0 eV": 0.35, "0 to 0.3 eV": 0.27, "0 to 1.5 eV": 0.83}, "shares_at_the_fermi_level_percent": {"Se 4p": 66, "Mn 3d": 20, "Ce 4f": 9, "Ce 5d": 2, "the rest": 3}, "states_at_the_fermi_level_per_eV_per_atom_of_its_element": {"Ce 5d": 0.071, "Ce 4f": 0.37, "Mn 3d": 0.41, "Se 4p": 0.44}}, "ground_state": {"method": "r²SCAN", "program": "our DFT code", "energy_above_hull_meV_per_atom": 21, "magnetic_order": "ferromagnetic", "kind_of_order_is_decided_in_this_method": false}, "notes_on_the_results": {"notes": ["Part of Ce 5d lies far down, among the s bands, which pull its lower mark down to −12.6 eV, and can pull its centre too, which comes out at −3.94 eV, so neither is given as a value.", "Within 1.5 eV of the Fermi level the density of states, per eV and atom and averaged over about 0.1 eV, is highest (2.42) at +0.85 eV. It stays above half of that from +0.58 to +1.03 eV. Unaveraged, it is under 0.002, as in a gap or a very light band, from about +1.17 to +1.52 eV.", "The remaining notes are on the crystal's structure and ground state.", "The magnetic order is undecided, since the lowest states are too close to rank with confidence."]}, "run_times": {"this_property": ["Our DFT code, r²SCAN single point with density of states (12 atoms, 180 k-points, 1,440-point k-mesh for the density of states, spin-polarised): 3.9 min on 16 vCPUs (Intel Xeon)."]}}